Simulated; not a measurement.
{"formula": "Mg2CrIr5B2", "space_group": "P4/mbm", "property": "altermagnetism and spin splitting", "method": {"name": "r²SCAN", "program": "dft", "known_error": "Its classing of a given order agreed with a second analysis for all 137 antiferromagnets in our tests, so it is as sure as the calculated order and structure."}, "notes": ["The values leave out spin–orbit coupling.", "The remaining notes are on the crystal's structure and ground state.", "r²SCAN can give a metal moments that are too large, or that the real one lacks, and can choose the wrong order."], "structure": {"cell": {"a": 9.431, "c": 2.91}, "sites": [["Mg", "4g", 0.1771, 0.6771, 0], ["Cr", "2a", 0, 0, 0], ["Ir", "2c", 0, 0.5, 0.5], ["Ir", "8j", 0.0711, 0.2155, 0.5], ["B", "4g", 0.3755, 0.8755, 0]], "relaxed_in": "r²SCAN", "starting_structure": "a calculated one from the Materials Project"}, "values": {"is_altermagnet": false, "largest_spin_moment_within_a_sphere_μB": 2.47, "best_other_order_less_best_altermagnet_meV_per_magnetic_atom": -75}, "ground_state": {"method": "r²SCAN", "program": "dft", "energy_above_hull_meV_per_atom": 0, "magnetic_order": "antiferromagnetic"}, "notes_on_the_results": {"notes": ["In the calculated order, spins are opposed in all of the Cr–Cr pairs at 2.91 Å. The real crystal's pattern can be another.", "It isn't an altermagnet, since a translation takes one spin's atoms to the other's, which makes the two spins' bands the same at every k-point. Of the orders that were searched, the best altermagnet lies 75 meV per Cr higher. That compares the best order of each sort on the structure and k-points of the search's rougher runs, and so leaves out what each gains by relaxing."]}}